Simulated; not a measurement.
{"formula": "LaRhBi", "space_group": "Pnma", "property": "relaxed structure and formation energy", "method": {"name": "r²SCAN", "program": "dft", "known_error": "On compounds other than oxides and halides in our tests, it missed measured formation enthalpies by 0.06 eV per atom and volumes by 1.6% on average. Its competing phases and elements may have used any of our builds. Put on one zero, their energies agreed within 0.13 meV per atom in nine of ten, but about one magnetic run in fifty ended in another state."}, "notes": ["A learned potential took the relaxation's first steps, and DFT finished it. No distortion of lower symmetry was looked for, except any that an order of spins or orbitals brings, so the crystal may be unstable against one.", "The hull is built from a list of measured and predicted phases of these elements, in the same method. Most of those were relaxed by a learned potential and then loosely by DFT, which in a few left the potential's cell as it was.", "In our tests the cohesive energies of 22 transition metals missed by 0.4 eV per atom on average, and a compound carries its elements' errors in proportion.", "Without spin–orbit coupling, which lowers free atoms of Tl, Pb, Bi and Po, the cohesive energy is too high.", "The states at the Fermi level are averaged over about 0.1 eV.", "The formation energy is relative to double hcp La, fcc Rh and rhombohedral Bi."], "structure": {"cell": {"a": 7.64, "b": 4.839, "c": 8.024}, "sites": [["La", "4c", 0.0198, 0.25, 0.1969], ["Rh", "4c", 0.2934, 0.25, 0.9226], ["Bi", "4c", 0.1811, 0.25, 0.5912]], "relaxed_in": "r²SCAN", "before_relaxation": {"source": "a calculated one from the Alexandria database", "space_group": "Pnma", "cell": {"a": 7.606, "b": 4.88, "c": 8.067}, "sites": [["La", "4c", 0.0198, 0.25, 0.1951], ["Rh", "4c", 0.2874, 0.25, 0.9234], ["Bi", "4c", 0.1784, 0.25, 0.5904]]}}, "values": {"formation_energy_eV_per_atom": -0.861, "energy_above_hull_meV_per_atom": 36, "cohesive_energy_eV_per_atom": 4.75, "band_gap_eV": 0.0, "states_at_fermi_level_per_eV_per_atom": 0.89, "unenhanced_sommerfeld_coefficient_mJ_per_K2_per_mol_of_atoms": 2.09, "density_g_per_cm3": 10.09, "volume_Å3_per_atom": 24.72, "magnetic_order": "none", "formation_energy_with_spin_orbit_eV_per_atom": -0.831, "band_gap_with_spin_orbit_eV": 0.0, "states_at_fermi_level_with_spin_orbit_per_eV_per_atom": 0.85, "dimensions_of_bonding": 3, "is_polar": false, "nearest_neighbours_Å": {"Rh–Bi": 2.78, "La–Rh": 3.03}, "neighbours": {"La": "6 Rh at 3.03 to 3.54 Å, 6 Bi at 3.33 to 3.47 Å and 4 La (2 at 3.91 and 2 at 3.99 Å)", "Rh": "4 Bi (2 at 2.78, 1 at 2.79 and 1 at 2.96 Å) and 6 La at 3.03 to 3.54 Å", "Bi": "4 Rh (2 at 2.78, 1 at 2.79 and 1 at 2.96 Å) and 6 La at 3.33 to 3.47 Å"}, "shortest_distances_of_other_pairs_Å": {"Bi–Bi": 3.96}, "lowest_mixture_of_other_formulas": [{"formula": "La2Rh3Bi2", "space_group": "I2_13", "share_of_atoms": 0.778, "formation_energy_eV_per_atom": -0.778, "structure_is_from": "Alexandria"}, {"formula": "LaBi", "space_group": "Fm-3m", "share_of_atoms": 0.222, "formation_energy_eV_per_atom": -1.312, "structure_is_from": "the Materials Project"}], "energy_above_that_mixture_meV_per_atom": 36}, "notes_on_the_results": {"notes": ["The values with spin–orbit coupling rest on a further run, with no atom moved. All the others leave it out. In our tests on four compounds of Pb, formation energies lay 0.12 eV per atom below measured enthalpies on average without the coupling, and 0.03 below with it. The coupling's change in the states at the Fermi level is only rough, above all near a band's edge, since its tetrahedra aren't corrected for the bands' curvature.", "Another structure of this formula, one built by analogy with a form of TbRhBi, in space group P-62m, lies 7 meV per atom below the crystal. That structure has a formation energy of −0.868 eV per atom and 24.4 Å³ per atom, and is listed with 9 atoms in its primitive cell. On its own mesh of k-points, that structure's gap is zero in r²SCAN.", "The relaxed crystal is itself among the listed phases, one built by analogy with a form of PrRhBi.", "No lower state came from starting with parallel or opposed spins."]}, "run_times": {"relaxation_and_ground_state": ["The learned potential PET-MAD, first guess at the structure, which DFT may not use (12 atoms): 13 s on 4 vCPUs (AMD EPYC).", "r²SCAN single point, 13 runs (12 atoms): from 29 s (128 k-points, light settings) to 2.0 min (120 k-points, spin-polarised, light settings) on 4 vCPUs (Intel Xeon), summing to 16 min.", "r²SCAN single point, 4 runs: from 8 s (12 atoms, 320 k-points) to 18 s (24 atoms, 64 k-points, spin-polarised, light settings) on 16 vCPUs, summing to 55 s.", "r²SCAN relaxation (12 atoms, 128 k-points, 5 steps): 12 s on 16 vCPUs (AMD EPYC).", "r²SCAN single point with band energies (12 atoms, 160 k-points, bands at 160 k-points): 12 s on 16 vCPUs (AMD EPYC).", "r²SCAN single point with density of states (12 atoms, 72 k-points, 576-point k-mesh for the density of states): 16 s on 16 vCPUs (Intel Xeon).", "r²SCAN+SOC single point with density of states (12 atoms, 72 k-points, 576-point k-mesh for the density of states): 66 s on 16 vCPUs (Intel Xeon).", "Together these used 1.8 vCPU-hours."]}}